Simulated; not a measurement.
{"formula": "Li4FeNbTe2O12", "space_group": "P1", "property": "effective masses", "method": {"name": "r²SCAN+U without spin–orbit coupling or phonons, as the bare bands' conductivity masses, averaged over each edge's carriers at 300 K", "program": "The DFT code and BoltzTraP2 26.3.1"}, "notes": ["A carrier's mass is the harmonic mean over directions.", "The distance to the next band is the least at one k-point, among the states within 0.1 eV of the edge.", "The moments are held in their order, which a real crystal may have lost at 300 K. Another order, even of nearly the same energy, can halve or double a heavy mass.", "Values are capped at 50 mₑ. A heavier mass is only rough, and the interpolation's noise can make it far too light.", "The calculated cell is nearly 4 copies of a smaller one. That folds the bands, so the next band can be the same one, brought from another wavevector.", "These masses can depend strongly on the U, and with the same U two codes differed by a quarter in one of our tests. Real carriers in such a crystal may hop as small polarons, which are left out.", "The remaining notes are on the crystal's structure and ground state.", "In our tests on oxides, the gap in r²SCAN with a U missed measured ones by 0.5 eV on average, and was about as often too wide as too narrow.", "r²SCAN+U can choose the wrong magnetic order, or give one to a crystal that really has none."], "caution": "Some of these results are doubtful; see the notes after them.", "values": {"electron_mass_mₑ": 1.0, "electron_masses_by_direction_mₑ": {"at 25° from b": 0.93, "at 27° from [1−11]": 1.0, "at 16° from [10−1]": 1.1}, "electron_density_of_states_mass_mₑ": 0.99, "effective_density_of_conduction_states_at_300_K_per_cm3": 2.5e+19, "distance_to_the_next_conduction_band_of_its_spin_eV": 0.47, "hole_mass_mₑ": 6.5, "hole_masses_by_direction_mₑ": {"at 9° from [110]": 2.9, "at 12° from [1−10]": 9.4, "normal to the ab plane": "over 50"}, "hole_density_of_states_mass_mₑ": 11, "effective_density_of_valence_states_at_300_K_per_cm3": 9.6e+20, "distance_to_the_next_valence_band_of_its_spin_eV": 0.02}, "structure": {"cell": {"a": 5.09, "b": 5.394, "c": 7.419, "alpha": 85.56, "beta": 89.89, "gamma": 89.93}, "sites": [["Li", "1a", 0, 0, 0], ["Li", "1a", 0.0044, 0.0303, 0.5373], ["Li", "1a", 0.5013, 0.3637, 0.9437], ["Li", "1a", 0.5076, 0.4785, 0.5261], ["Fe", "1a", 0.0031, 0.4442, 0.7315], ["Nb", "1a", 0.5035, 0.9204, 0.2369], ["Te", "1a", 0.0039, 0.4284, 0.2288], ["Te", "1a", 0.4997, 0.9219, 0.7334], ["O", "1a", 0.1286, 0.4082, 0.9893], ["O", "1a", 0.1884, 0.1119, 0.2891], ["O", "1a", 0.2001, 0.7447, 0.6587], ["O", "1a", 0.3151, 0.2241, 0.6688], ["O", "1a", 0.3181, 0.603, 0.2936], ["O", "1a", 0.3774, 0.9294, 0.98], ["O", "1a", 0.6313, 0.9142, 0.4824], ["O", "1a", 0.6694, 0.6089, 0.7825], ["O", "1a", 0.704, 0.2296, 0.16], ["O", "1a", 0.8045, 0.1045, 0.7866], ["O", "1a", 0.8238, 0.7342, 0.1628], ["O", "1a", 0.8786, 0.4073, 0.4686]], "relaxed_in": "r²SCAN+U (U = 2.5 eV on Fe)", "starting_structure": "a calculated one from the Alexandria database"}, "ground_state": {"method": "r²SCAN+U", "program": "dft", "energy_above_hull_meV_per_atom": 13, "magnetic_order": "antiferromagnetic"}, "notes_on_the_results": {"notes": ["Holes: 2.90 mₑ at 9° from [110], 9.37 at 12° from [1−10] and 100 normal to the ab plane, with a harmonic mean of 6.51. Their density-of-states mass, with all bands and valleys, is 11.4 mₑ. At the edge's own wavevector, the next band of its spin lies 0.19 eV lower. Among the states within 0.1 eV of the edge, that vertical distance falls to about 0.02 eV.", "The remaining notes are on the crystal's structure and ground state.", "The crystal's relaxation moved far from the starting structure."], "on_the_method": {"known_error": "We have no test on magnets or on bands as narrow as its holes', whose masses depend strongly on the functional and the U, and whose real carriers often hop as small polarons."}}, "run_times": {"this_property": ["r²SCAN+U single point with band energies, 6 runs (40 atoms, 96 k-points, spin-polarised): from 71 s (bands at 1 k-point) to 6.1 min (bands at 320 k-points) on 16 vCPUs (AMD EPYC), summing to 22 min.", "BoltzTraP2, band interpolation and Boltzmann transport (40 atoms, 12 bands, 596 irreducible k-points): 9 s on 4 vCPUs (Intel Xeon).", "Together these used 5.8 vCPU-hours."]}}